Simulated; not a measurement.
{"formula": "Mg2ZrPd2", "space_group": "Cmmm", "property": "optical response and colour of a metal", "method": {"name": "r²SCAN", "program": "dft", "known_error": "In our tests on 21 metals, its reflectance near 633 nm missed the measured one by 4 percentage points in the median, but by 19 to 28 in copper, TiN and AuAl₂, and in an earlier test by 38 in VN."}, "notes": ["The spectrum is that of independent particles, without local fields or spin–orbit coupling. The free electrons' damping isn't calculated, but taken as 0.1 eV. The transitions between bands are smeared by 0.1 eV, and their lifetimes, which would smooth peaks and dips, are left out.", "A reflectance is a flat surface's at normal incidence, and the colour is that of its mirror reflection in daylight. They and ε are means over polarisations. The film is free-standing and has that mean ε, and the sunlight is AM1.5G. The sphere is far smaller than the wavelength, and a value for a range is a mean over photon energy.", "The lowest plasmon is taken as the first energy at which ε₁ rises through zero with an ε₂ under 2, or under 5 if that zero is sharp. The strongest peak of energy loss can lie far higher. Over 8 eV ε₁ often grazes zero, so the plasmon can be many eV wide, and another zero could have counted. Its energy hasn't been tested against measurement."], "structure": {"cell": {"a": 3.255, "b": 19.214, "c": 3.041}, "sites": [["Mg", "4i", 0, 0.178, 0], ["Zr", "2a", 0, 0, 0], ["Pd", "4j", 0, 0.4053, 0.5]], "relaxed_in": "r²SCAN", "starting_structure": "a calculated one from the Alexandria database"}, "values": {"unscreened_plasma_energy_of_free_electrons_eV": 5.75, "least_unscreened_plasma_energy_over_polarisations_eV": 5.39, "polarisation_of_plasmon_and_onset": "along a", "lowest_plasmon_eV": 10.3, "interband_onset_eV": null, "reflectance_percent": {"450 nm": 51, "550 nm": 55, "633 nm": 59, "650 nm": 63}, "permittivity_at_633_nm": {"ε1": -6.9, "ε2": 11}, "interband_ε2": {"0.5 eV": 49, "0.75 eV": 33, "1 eV": 34, "1.25 eV": 26, "1.5 eV": 17, "2 eV": 11, "3 eV": 10, "5 eV": 6.1}, "plasmonic_quality_−ε1/ε2_at_633_nm": 0.62, "colour_CIELAB": {"L*": 79, "a*": 2, "b*": 4, "C*": 5}, "sunlight_absorbed_by_an_opaque_piece_percent": 33, "daylight_through_a_10_nm_film_percent": 35, "width_of_hyperbolic_range_eV": 0.0, "absorption_of_a_small_sphere_in_water_um2_per_um3": {"400 to 700 nm": 23, "700 to 1350 nm": 4.5}, "mean_interband_ε2_from_800_to_2500_nm": 30}, "ground_state": {"method": "r²SCAN", "program": "dft", "energy_above_hull_meV_per_atom": 101, "magnetic_order": "none"}, "notes_on_the_results": {"notes": ["The free electrons' plasma energy is 5.75 eV (6.2 along a, 5.4 along b and 5.7 along c). The plasmon is given for light polarised along a, where the crystal conducts best. That polarisation's ε₁ first rises through zero at 2.47 eV, but with an ε₂ of 9.5 that is too damped to count as a plasmon. The lowest zero that is sharp, or has little loss, is the plasmon at 10.30 eV.", "For light polarised along a, the ε₂ of the transitions between bands is already over 1 at 0.3 eV, the lowest energy that is looked at, so no onset is given. A clear window, in which it stays under 1 just above the plasmon, is looked for only where the plasmon lies under 5 eV.", "At 633 nm, depending on the polarisation, it reflects 54% along a, 63% along b and 62% along c, a contrast of 10 points by the unrounded values.", "The absorption of a small sphere of it in water has no strong, clear peak between 0.5 and 5 eV, but rises to 78 μm² per μm³ by 5 eV. The sphere's plasmon needs ε₁ near −3.5 and a small ε₂.", "From 2.47 eV to 2.73 eV, ε₁ is negative for one polarisation and positive for another, and that is the widest of several such stretches. But to count as hyperbolic it has to be larger in size than ε₂ in both, and no such range is 0.05 eV wide. Within that stretch it comes nearest at 2.60 eV, where ε is 0.77 + 11i along a, −5.8 + 11i along b and −3.2 + 11i along c."]}, "run_times": {"this_property": ["r²SCAN single point with independent-particle optics (5 atoms, 630 k-points, 315-point k-mesh for the optics, 81 bands, k·p interpolation between the k-points): 65 s on 4 vCPUs (AMD EPYC)."]}}